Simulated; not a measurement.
{"formula": "TiMnRuIr", "space_group": "F-43m", "property": "magnetocrystalline anisotropy and orbital moments", "method": {"name": "r²SCAN with spin–orbit coupling, in the projected form, by second variation, summed by tetrahedra", "program": "dft", "known_error": "On 20 ferromagnetic metals in our tests, given their measured structures and orders, it had the measured easy direction for 16 and the anisotropy constant within a factor of two for 10, but another order can reverse its sign. r²SCAN has no unique form for spins that can tilt. On 60 random magnets with small cells, in the DFT code but with smearing, older PAW data and coarser k-meshes, the spin–orbit part in its multicollinear form, which we trust less, differed from the projected form's by a median of 21%, and had the other sign for 6. In the projected form, second variation came within 10% of self-consistent runs for 56 of the 58 of those that had both."}, "notes": ["In the calculated order, spins are opposed in half of the Mn–Mn pairs at 4.32 Å and in all at 6.11 Å. The real crystal's pattern can be another.", "The anisotropy is for 0 K, and includes the dipolar energy. We haven't tested the orbital moments against measurements.", "The remaining notes are on the crystal's structure and ground state.", "A non-collinear magnetic order, of which none was calculated, may be lower.", "r²SCAN can give a metal moments that are too large, or that the real one lacks, and can choose the wrong order."], "caution": "Some of these results are doubtful; see the notes after them.", "structure": {"cell": {"a": 6.107}, "sites": [["Ti", "4a", 0, 0, 0], ["Mn", "4b", 0.5, 0.5, 0.5], ["Ru", "4c", 0.25, 0.25, 0.25], ["Ir", "4d", 0.75, 0.75, 0.75]], "relaxed_in": "r²SCAN", "starting_structure": "a calculated one from the Alexandria database"}, "values": {"anisotropy_constant_MJ_per_m3": -0.77, "anisotropy_energy_meV_per_magnetic_atom": -0.28, "easy_plane_at_right_angles_to": "[1 −1 1]", "direction_is_clear_of_the_k_point_error": true, "orbital_moments_μB": {"spins along [1 −1 1]": {"Ti": 0.002, "Mn": 0.033, "Ru": 0.005, "Ir": 0.031}, "spins along [110]": {"Ti": 0.011, "Mn": 0.04, "Ru": 0.001, "Ir": 0.018}}}, "ground_state": {"method": "r²SCAN", "program": "dft", "energy_above_hull_meV_per_atom": 23, "magnetic_order": "antiferromagnetic"}, "notes_on_the_results": {"notes": ["Spin–orbit coupling is added to the collinear state by second variation. In r²SCAN the spin moments within atomic spheres are Ti ±0.03, Mn ±3.78, Ru ±0.24, Ir ±0.17 μB.", "The spins lie in the plane at right angles to [1 −1 1]. Along [1 −1 1] they cost 0.275 meV per magnetic atom more, so K = −0.77 MJ/m³, to within about 0.19 from the k-points and how they are summed. The order has less symmetry than the crystal, and this is for the domain whose spins are reversed by the shortest step along [101] and kept by that along [011].", "In meV per magnetic atom, the energy along [110] less that along [1 −1 1] is made of −0.036 from spin–orbit coupling in second variation with smearing, −0.135 from removing the smearing and −0.104 from the dipolar fields between the atoms (without a sample's shape). Half the change in each element's spin–orbit energy is Ti −0.050, Mn +0.113, Ru −0.265, Ir +0.108. That splits what two elements cause together equally between them, and would add up to the first part if second order were exact. Here the shares add up to −0.093, which is far from it, so they are at best a rough guide to which element causes the anisotropy.", "Orbital moments are means over a site's atoms, projected on orthogonalised (Löwdin) atomic orbitals, in second variation, and positive where parallel to the atom's spin.", "The elements' parts nearly cancel, so second variation may be far off a self-consistent result.", "The dipolar part is summed over the spin density of the run without spin–orbit coupling. It leaves out each atom's field on itself, taking an atom to be all the points that lie nearest to it. With touching spheres as the atoms, it would be −0.105 meV per magnetic atom, in place of −0.104.", "In its projected form, r²SCAN sees the spin density only along the direction that is being tested, so a tilt of the spins away from that direction has no exchange field.", "By the DFT code's own check, second variation's spin–orbit part may be off even in sign, through terms of higher order in the coupling or too coarse a k-mesh.", "The finest k-mesh has 10,584 points. The directions' energies are summed on it by tetrahedra, which have no smearing but converge more slowly with the k-mesh. The density, the spin and orbital moments and the elements' shares have a Gaussian smearing of 0.1 eV. The PAW data and the cutoff, of 627 eV, are the defaults of the DFT code.", "The remaining notes are on the crystal's structure and ground state.", "In its magnetic order, a distortion strains the crystal by up to 0.4% and shifts atoms by up to 0.01 Å, which is averaged out in the structure that is given."]}, "run_times": {"this_property": ["r²SCAN single point (8 atoms, 392 k-points, spin-polarised): 31 s on 4 vCPUs (Intel Xeon).", "NumPy and SciPy, dipolar sum over the spin density: 3 s on 4 vCPUs (Intel Xeon).", "r²SCAN single point with force-theorem magnetic anisotropy, continued from the converged state, 3 runs (8 atoms, 392 k-points, spin-polarised): from 97 s to 18 min (10,584-point k-mesh for the non-self-consistent bands) on 4 vCPUs (Intel Xeon), summing to 26 min.", "Together these used 1.8 vCPU-hours."]}}